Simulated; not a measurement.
{"material": "amorphous Ge₈₁W₁₄Ga₅ oxide", "family": "optical oxide films and glasses", "design": {"base": "Ge", "second": "W", "second_percent": 14, "third": "Ga", "third_percent": 5, "fourth": null, "fourth_percent": 0}, "nominal_atomic_percent": {"Ga": 1.61, "Ge": 26.0, "O": 67.9, "W": 4.49}, "method": "One cell of this glass, which learned potentials quenched from the melt and DFT then relaxed. One cell's values scatter about the glass's. Springs kept the hot anions from pairing. So fast a quench leaves more disorder than a real glass has, and the composition may really crystallise or unmix. VASP then calculated the cells in r²SCAN+rVV10 at one k-point, without spin. A cell counts as relaxed if no force is over 0.15 eV/Å. A learned potential proposes how the ions follow a strain or a field, and directions in which it slides are pinned. That can leave one cell's modulus a fifth too high. The moduli are Voigt's averages, an upper bound. Neighbours are counted within 1.32 times the cation's usual distance to its three nearest anions, and their means are over the cations. The mean bond length averages each kind of bond's median. The formation energy is from the elements' crystals and molecules, whose runs had their own cutoff and k-meshes, with no correction. The electrons' responses are plain r²SCAN's. The spectrum is of independent electrons on a finer mesh, with the empty bands raised by HSE06's shift. Tauc's line is fitted where α is 30,000 to 200,000 per cm, and no gap is given where it ends well below the cells' lowest transitions. The index is at 633 nm, from ε∞ in a finite field, with that spectrum's dispersion.", "check_against_measurements": {"summary": "Against measurements on dense films and bulk glasses of oxides and oxynitrides, this method's mean error, and its root-mean-square error in a change, were: density 1% low and 5% (45 cases); Young's modulus 18% low and 21% (29 cases); index 1% high and 3% (34 cases); dielectric constant κ 3% low and 37% (76 cases); Tauc gap 13% low and 23% (31 cases, and 1 with no value). Over amorphous materials of all sorts, they were 1% high and 2% for 50 bond lengths, and 1% high and 13% for 53 coordination numbers. No formation energy or thermal conductivity was compared.", "properties": {"density": {"bar": "met", "least_change_taken_as_resolved": "12%"}, "Young's modulus": {"bar": "missed, with an error in a change of 21% (23% among films), against a bar of 11% and 64% for predicting no change", "least_change_taken_as_resolved": "26%"}, "refractive index": {"bar": "missed, with an error in a change of 4.1% among films, against a bar of 3.5% and 19% for predicting no change", "least_change_taken_as_resolved": "7%"}, "dielectric constant κ": {"bar": "missed, with an error in a change of 37% (45% among films), against a bar of 15% and 90% for predicting no change", "least_change_taken_as_resolved": "57%"}, "Tauc gap": {"bar": "missed, with an error in a change of 23%, against a bar of 9% and 39% for predicting no change", "least_change_taken_as_resolved": "26%"}, "mean bond length": {"bar": "missed, with an error in a change of 2.7% among films, against a bar of 2% and 22% for predicting no change", "least_change_taken_as_resolved": "4%"}, "mean coordination number": {"bar": "missed, with an error in a change of 13% (15% among films), against a bar of 10% and 69% for predicting no change", "least_change_taken_as_resolved": "17%"}}}, "atoms_in_the_cell": {"Ga": 2, "Ge": 26, "O": 67, "W": 4}, "density_g_per_cm3": 4.31, "youngs_modulus_gpa": 50.35, "mean_coordination": 4.469, "mean_bond_length_angstrom": 1.792, "formation_energy_ev_per_atom": -1.777, "bulk_modulus_gpa": 37.707, "shear_modulus_gpa": 19.707, "failures": [], "structure_from_the_learned_potential": {"cubic_cell_side_angstrom": 11.555, "positions_angstrom": {"Ga": [[5.432, 9.5, 10.703], [7.3, 3.407, 1.699]], "Ge": [[9.717, 1.141, 1.751], [5.633, 0.922, 5.393], [8.876, 0.575, 4.934], [3.108, 10.779, 0.515], [5.527, 6.723, 0.65], [10.946, 2.453, 6.447], [4.256, 11.045, 8.095], [5.363, 4.075, 10.648], [10.717, 9.689, 4.668], [1.848, 9.753, 9.375], [7.889, 5.661, 6.758], [7.763, 1.514, 10.79], [5.093, 5.598, 7.883], [3.254, 11.368, 3.727], [9.299, 3.745, 8.856], [10.7, 4.149, 1.772], [4.541, 4.484, 2.545], [8.847, 5.194, 3.762], [11.159, 10.216, 11.46], [4.352, 1.286, 10.76], [8.458, 9.929, 9.936], [4.275, 3.59, 5.69], [1.899, 8.767, 4.982], [8.487, 5.534, 11.401], [0.877, 9.354, 2.312], [1.592, 1.903, 5.245]], "O": [[5.527, 3.148, 2.033], [4.527, 5.58, 11.264], [3.854, 4.698, 6.944], [4.811, 0.553, 3.88], [1.656, 8.151, 3.318], [9.104, 4.286, 1.0], [2.567, 7.571, 6.077], [0.405, 4.703, 0.759], [5.879, 7.114, 8.585], [10.396, 0.102, 0.559], [2.066, 5.018, 10.148], [4.033, 0.894, 9.073], [10.754, 3.241, 7.994], [9.936, 8.45, 3.706], [3.136, 2.262, 5.929], [1.252, 10.257, 0.835], [10.828, 2.435, 2.087], [8.194, 4.173, 7.606], [10.973, 8.876, 1.362], [1.249, 8.155, 8.827], [6.112, 1.899, 10.526], [3.566, 6.5, 8.54], [9.697, 10.72, 5.578], [8.984, 5.638, 5.413], [4.981, 8.337, 0.477], [8.268, 9.877, 8.189], [5.74, 4.397, 8.989], [6.184, 5.599, 6.427], [8.246, 7.228, 7.505], [2.937, 10.152, 4.965], [8.913, 2.292, 9.765], [4.848, 11.464, 6.55], [9.914, 9.304, 10.601], [7.223, 0.266, 5.242], [4.015, 4.424, 4.193], [0.326, 8.953, 5.75], [0.21, 10.501, 3.479], [5.375, 6.035, 2.272], [4.013, 3.025, 10.946], [5.76, 2.634, 5.722], [2.66, 10.29, 7.929], [9.169, 0.403, 3.206], [2.011, 7.051, 0.502], [0.967, 5.629, 7.487], [0.522, 1.059, 6.417], [9.341, 5.153, 9.911], [1.986, 1.037, 3.768], [5.333, 9.842, 8.817], [4.92, 11.125, 11.549], [6.257, 8.882, 6.431], [9.384, 2.028, 5.751], [10.534, 5.103, 3.216], [8.172, 1.781, 1.002], [3.081, 9.644, 10.636], [7.902, 11.364, 10.712], [3.195, 10.391, 2.261], [3.029, 4.475, 1.67], [9.654, 6.779, 0.604], [8.233, 6.624, 2.882], [8.124, 9.079, 1.519], [6.994, 4.131, 11.466], [7.185, 6.677, 0.069], [0.496, 10.653, 9.964], [7.118, 8.819, 10.153], [7.929, 3.783, 3.388], [0.426, 3.255, 5.21], [2.827, 0.889, 0.111]], "W": [[2.044, 6.91, 7.728], [9.248, 7.911, 2.007], [2.101, 5.343, 0.281], [6.918, 8.497, 7.946]]}}, "structure_relaxed_by_dft": {"cubic_cell_side_angstrom": 11.39, "positions_angstrom": {"Ga": [[5.248, 9.401, 10.542], [7.218, 3.384, 1.762]], "Ge": [[9.666, 1.156, 1.691], [5.509, 0.998, 5.26], [8.751, 0.599, 4.882], [2.959, 10.625, 0.488], [5.412, 6.697, 0.745], [10.711, 2.45, 6.46], [4.133, 10.873, 7.938], [5.305, 3.959, 10.492], [10.583, 9.532, 4.709], [1.784, 9.395, 9.138], [7.896, 5.695, 6.507], [7.539, 1.593, 10.702], [5.223, 5.602, 7.797], [3.133, 11.131, 3.759], [9.094, 3.799, 8.738], [10.767, 4.099, 1.488], [4.361, 4.465, 2.59], [9.028, 5.018, 3.651], [10.958, 9.978, 11.298], [4.066, 1.353, 10.597], [8.25, 9.868, 9.845], [4.053, 3.603, 5.701], [1.902, 8.471, 5.073], [8.384, 5.532, 11.278], [0.957, 9.22, 2.359], [1.461, 1.852, 5.222]], "O": [[5.435, 3.177, 2.119], [4.468, 5.521, 11.105], [3.76, 4.775, 6.964], [4.629, 0.608, 3.786], [1.62, 7.935, 3.364], [9.102, 4.192, 0.877], [2.545, 7.282, 6.149], [0.583, 4.486, 0.296], [6.347, 6.823, 8.611], [10.132, 0.066, 0.432], [2.186, 5.299, 9.547], [3.937, 0.924, 8.904], [10.593, 3.242, 8.009], [9.807, 8.267, 3.753], [2.965, 2.256, 5.994], [1.181, 10.109, 0.812], [10.883, 2.386, 1.841], [8.046, 4.227, 7.447], [10.837, 8.722, 1.42], [1.314, 7.755, 8.632], [5.843, 2.045, 10.59], [3.949, 6.71, 8.371], [9.474, 10.539, 5.559], [9.148, 5.413, 5.318], [4.828, 8.29, 0.55], [8.125, 9.838, 8.075], [5.673, 4.228, 8.825], [6.152, 5.593, 6.233], [8.31, 7.327, 7.066], [2.934, 9.893, 4.979], [8.629, 2.34, 9.608], [4.868, 11.334, 6.465], [9.621, 9.118, 10.539], [7.061, 0.366, 4.86], [3.698, 4.388, 4.192], [0.329, 8.799, 5.811], [0.234, 10.343, 3.51], [5.173, 6.024, 2.352], [3.722, 3.147, 10.692], [5.581, 2.711, 5.642], [2.543, 10.122, 7.74], [9.288, 0.469, 3.214], [2.069, 6.836, 0.414], [1.043, 5.208, 7.185], [0.428, 1.031, 6.437], [9.134, 5.248, 9.717], [1.888, 0.995, 3.762], [5.213, 9.684, 8.672], [4.728, 11.047, 0.015], [5.983, 8.617, 6.397], [9.121, 1.991, 5.863], [10.67, 5.06, 2.954], [8.033, 1.752, 1.051], [3.008, 9.468, 10.441], [7.496, 11.29, 10.471], [3.003, 10.172, 2.264], [2.914, 4.444, 1.598], [9.601, 6.706, 0.601], [8.191, 6.392, 2.87], [7.992, 8.985, 1.645], [6.909, 4.14, 11.375], [7.095, 6.661, 0.283], [0.405, 10.26, 9.737], [6.954, 8.72, 10.05], [8.108, 3.578, 3.344], [0.265, 3.176, 5.104], [2.584, 0.913, 0.112]], "W": [[2.19, 6.344, 7.772], [9.136, 7.794, 2.051], [2.304, 5.206, 11.361], [6.897, 8.385, 7.815]]}}, "run_times": ["melt and quench on the learned potential PET-MAD-S 1.6 (with VASP's single points, to correct its pressure), 6 runs (98 to 103 atoms): 8,976 to 10,728 s each on 4 vCPUs (AMD EPYC).", "r²SCAN+rVV10 relaxation in VASP, 6 runs (98 to 103 atoms): 1,058 to 2,258 s each on 16 vCPUs (AMD EPYC, Intel Xeon).", "r²SCAN response to a field in VASP, 4 runs (98 to 103 atoms): 2,981 to 4,412 s each on 16 vCPUs (AMD EPYC, Intel Xeon).", "r²SCAN response to a field in VASP (again, by damped steps, as the Born charges had missed their sum rule), 2 runs (98 to 99 atoms): 4,474 to 4,830 s each on 16 vCPUs (AMD EPYC, Intel Xeon).", "r²SCAN+rVV10 force constants in VASP, 4 runs (98 to 103 atoms): 1,392 to 2,052 s each on 16 vCPUs (AMD EPYC, Intel Xeon).", "r²SCAN+rVV10 elastic constants in VASP, 6 runs (98 to 103 atoms): 2,169 to 3,056 s each on 16 vCPUs (AMD EPYC, Intel Xeon).", "HSE06 levels in VASP, 4 runs (98 to 103 atoms): 233 to 427 s each on 16 vCPUs (AMD EPYC).", "r²SCAN optical spectrum in VASP, 4 runs (98 to 103 atoms): 1,285 to 2,038 s each on 16 vCPUs (AMD EPYC)."]}